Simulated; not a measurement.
{"formula": "SrRh2F11", "space_group": "I4/mcm", "property": "relaxed structure and formation energy", "method": {"name": "r²SCAN", "program": "dft", "known_error": "On oxides and halides in our tests, it missed measured formation enthalpies by 0.07 eV per atom and volumes by 1% on average. Its competing phases and elements may have used one too. Put on one zero, their energies agreed within 0.13 meV per atom in nine of ten, but about one magnetic run in fifty ended in another state."}, "notes": ["A learned potential took the relaxation's first steps, and DFT finished it. No distortion of lower symmetry was looked for, except any that an order of spins or orbitals brings, so the crystal may be unstable against one.", "The hull is built from a list of measured and predicted phases of these elements, in the same method. Most of those were relaxed by a learned potential and then loosely by DFT, which in a few left the potential's cell as it was.", "In our tests the cohesive energies of 22 transition metals missed by 0.4 eV per atom on average, and a compound carries its elements' errors in proportion.", "A label such as F1 counts that element's sites, in the structure's order.", "The formation energy is relative to fcc Sr (ferromagnetic in r²SCAN, unlike the real metal; the moments lower that metal by about 8 meV per Sr atom), fcc Rh and F₂ molecules.", "Our list of phases has no other structure of this formula, so none was compared.", "The calculation leaves out spin–orbit coupling, which is strong on Rh, and can change or remove the moments, and with them the order and any gap.", "r²SCAN can choose the wrong magnetic order, or give one to a crystal that really has none."], "caution": "Some of these results are doubtful; see the notes after them.", "structure": {"cell": {"a": 8.948, "c": 10.621}, "sites": [["Sr", "4a", 0, 0, 0.25], ["Rh", "8h", 0.1573, 0.6573, 0], ["F", "4d", 0, 0.5, 0], ["F", "8h", 0.3017, 0.8017, 0], ["F", "32m", 0.0551, 0.2339, 0.3746]], "relaxed_in": "r²SCAN", "before_relaxation": {"source": "a calculated one from the Alexandria database", "space_group": "I4/mcm", "cell": {"a": 9.09, "c": 10.76}, "sites": [["Sr", "4a", 0, 0, 0.25], ["Rh", "8h", 0.1566, 0.6566, 0], ["F", "4d", 0, 0.5, 0], ["F", "8h", 0.3008, 0.8008, 0], ["F", "32m", 0.0536, 0.2341, 0.3736]]}}, "values": {"formation_energy_eV_per_atom": -2.189, "energy_above_hull_meV_per_atom": 20, "cohesive_energy_eV_per_atom": 3.79, "band_gap_eV": 0.11, "gap_is_direct": false, "least_direct_gap_eV": 0.14, "density_g_per_cm3": 3.92, "volume_Å3_per_atom": 15.19, "magnetic_order": "ferromagnetic", "kind_of_order_is_decided_in_this_method": false, "net_moment_μB_per_formula_unit": 3.0, "dimensions_of_bonding": 3, "is_polar": false, "nearest_neighbours_Å": {"Rh–F": 1.83, "Sr–F": 2.52}, "neighbours": {"Sr": "8 F at 2.52 Å", "Rh": "6 F (1 at 1.83, 4 at 1.89 and 1 at 1.99 Å) [RhF₆ octahedron]", "F1": "2 Rh at 1.99 Å (180° apart)", "F2": "1 Rh at 1.83 Å", "F3": "1 Rh at 1.89 Å and 1 Sr at 2.52 Å"}, "shortest_distances_of_other_pairs_Å": {"Rh–Rh": 3.98}, "lowest_mixture_of_other_formulas": [{"formula": "SrRhF6", "space_group": "R-3", "share_of_atoms": 0.571, "formation_energy_eV_per_atom": -2.717, "structure_is_by_analogy": true}, {"formula": "RhF5", "space_group": "P2_1/c", "share_of_atoms": 0.429, "formation_energy_eV_per_atom": -1.532, "structure_is_from": "the Materials Project"}], "energy_above_that_mixture_meV_per_atom": 20}, "notes_on_the_results": {"notes": ["Through its 8 F, Sr shares corners with 8 Rh. Through its 6 F, Rh shares corners with 4 Sr and 1 Rh (Rh–F–Rh 180°).", "The magnetic order is undecided, since no other order was obtained on this structure.", "A distortion to a lower symmetry shifts atoms by up to 0.06 Å, which is averaged out in the structure that is given. Before that averaging, half of Rh has 6 F (1 at 1.84, 4 at 1.88 and 1 at 2.00 Å), 1/4 has 6 F (1 at 1.80, 4 at 1.90 and 1 at 1.94 Å) and 1/4 has 6 F (1 at 1.84, 4 at 1.88 and 1 at 2.03 Å).", "The band gap is indirect, from the zone-boundary point k = (0.5, 0, 0.5) to Γ. Both edges of the gap belong to the minority spin. The least direct gap within one spin lies at a point near k = (0.33, 0.33, 0). Here k is in the reciprocal axes of the conventional cell.", "Without a U, the gap in r²SCAN of a compound with moments on an open d shell can be several times too narrow."]}, "run_times": {"relaxation_and_ground_state": ["The learned potential PET-MAD, first guess at the structure, which DFT may not use (28 atoms): 14 s on 4 vCPUs (AMD EPYC).", "r²SCAN single point, 2 runs (28 atoms): 16 s (4×4×4 k-mesh, light settings) and 21 s (3×3×3 k-mesh, spin-polarised) on 4 vCPUs (AMD EPYC).", "r²SCAN single point, 12 runs (spin-polarised): from 13 s (28 atoms, 4×4×4 k-mesh, light settings) to 64 s (112 atoms, 16 k-points, light settings) on 16 vCPUs (AMD EPYC), summing to 6.5 min.", "r²SCAN relaxation, 6 runs (spin-polarised): from 39 s (28 atoms, 5×5×5 k-mesh, 5 steps) to 12 min (112 atoms, 30 k-points, 9 steps) on 16 vCPUs (AMD EPYC), summing to 19 min.", "r²SCAN single point with band energies, 2 runs (28 atoms, 105 k-points, spin-polarised): 2.2 min (bands at 34 k-points) and 2.8 min (bands at 67 k-points) on 16 vCPUs (AMD EPYC).", "Together these used 8.1 vCPU-hours."]}}